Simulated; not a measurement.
{"material": "ZrO2, as a (001) film at +3% biaxial strain", "series": ["Fluorite oxides, in a cell of 32 formula units, as a (001) film at +3% strain: the host changes", "ZrO2, in a cell of 32 formula units, as a (001) film: the strain changes", "ZrO2, in a cell of 32 formula units, as a film at +3% strain: the film's plane changes"], "method": "Plane-wave PAW DFT in our DFT code, with static nuclei, in a neutral periodic cell of 32 formula units, Zr32O64. Structures were searched with the learned potential PET-MAD, which also proposed the steps, and relaxed on r²SCAN+rVV10's forces at the k-point (¼, ¼, ¼). Values in r²SCAN, PBEsol and LDA are each relaxed again in that functional, on its own lattice, and HSE06's are single points on the r²SCAN+rVV10 structures. Energies, gaps and charges are taken on four k-points that include Γ, after a search for lower electronic states, which also tries spin in the main method, and in the others if the gap is narrow. A gap is between the last filled and the first empty level there, a defect's included. The smooth cutoff is centred at 570 eV, or 510 eV in HSE06. The film is a bulk cell with no surfaces, whose plane is held at this strain from the same composition's stress-free polar phase (positive is tensile). It can stretch and shear out of that plane. The polar phase's long axis is a, its polar and spacer layers alternate along b, and its polar axis is c. Space groups are those of the pure oxides. The starting state was tested for a plateau by relaxing its atoms further, towards 0.001 eV/Å, and then its cell if they moved, and any fall of over 0.5 meV per formula unit was kept. The reversed states and any minimum on a route weren't tested so. The RPA (with screening to 400 eV) is a single point on r²SCAN's orbitals, with the r²SCAN+rVV10 structures folded back to their small cells (4×4×4 k-points for 12 atoms). Coordinations are Hoppe's effective ones, with their weighted bond lengths. Uniform reversal is a climbing elastic band on which the rows of anions along c are held in step, as is the ions' net shift along a and b. The atoms are otherwise free. A barrier is its top over the starting state. That top wasn't tested for a second unstable direction, so a lower way may lie beside it. The polarisation is half the charge that a reversal moves along c, by Berry phases. Those phases, and the images' and the reversed state's energies, are at (¼, ¼, ¼). The steepest slope is the field along c at which the band's own path would run downhill throughout. Nothing is relaxed in a field, so it only estimates the intrinsic coercive field. Real films switch by nuclei and moving walls, at lower fields. The free path holds no atoms, and its barrier depends on the cell's size. It was searched with PET-MAD, on which its way between the saddles rests. The other methods have only the saddle that is highest in the main one.", "known_errors": ["The checks against measurements give mean differences, for r²SCAN+rVV10 unless another method is named. Our marks were set beforehand. A value's is in brackets, and changes between compositions or stresses have to be within 50% of their size, with 80% going the right way.", "The polarisation by the tetragonal route, against spontaneous ones inferred from Y-doped HfO2 films: 12% off on 3 values (mark 20%). This met our marks.", "That polarisation, against √3 times the remanent one of (111) HfO2 films with Ce, Y or Zr: 2.1 times as large on 5 values (mark 20%); the changes are 46% off; 2 of 2 go the right way. This missed our marks. A remanent value counts only the part of a film that is polar and switches.", "The steepest slope of a uniform reversal's energy against its polarisation, on the route where it's least, against the coercive fields along c of (111) HfO2 films with Ce, Y or Zr: 7.7 times as large on 5 values (mark 50%). This missed our marks. Films switch by nuclei and moving walls.", "Barriers have no measured values. Other dopants weren't checked, nor the effects of vacancies or strain.", "VASP's r²SCAN+rVV10 differs by 4% on 22 barriers (of 74 meV per formula unit on average).", "In undoped crystals, on 24 barriers (of 106 meV per formula unit on average), the differences from the RPA are 5% for r²SCAN+rVV10, 7% for r²SCAN, 5% for PBEsol, 9% for LDA and 12% for HSE06.", "The free path is searched twice, the second time harder, and the lower sound one is kept. ", "Our DFT code warns that the Berry phases' mesh is coarse, but 2×2×4 k-points changed 15 polarisations by 0.3% at most.", "Another quasi-random arrangement of the dopants changed 48 uniform barriers by 11% on average, and 37 meV per formula unit at most."], "doubts": ["Some of these results are doubtful; see the notes after them."], "starting_state": {"r²SCAN+rVV10": {"a_b_c_A": [5.429, 5.213, 5.002], "volume_per_cation_site_A3": 35.39, "by_element": {"Zr": {"coordination": 6.4, "bond_A": 2.158, "bader_charge_e": 2.69}, "O": {"coordination": 3.3, "bond_A": 2.159, "bader_charge_e": -1.35}}, "mean_anion_shifts_from_fluorite_A": {"tetragonal_along_a": 0.401, "polar_along_c": 0.243, "antipolar_along_c": 0.253}, "mean_stress_in_the_plane_GPa": 11.0}, "gap_eV": {"r²SCAN+rVV10": 4.44, "HSE06": 5.56}}, "uniform_reversal": {"by the tetragonal structure": {"motion": "The threefold oxygens go back through their fluorite sites, and the same layers end polar.", "barrier_meV_per_formula_unit": null, "polarisation_uC_per_cm2": {"r²SCAN+rVV10": 40.2, "r²SCAN": 36.8, "PBEsol": 41.4, "LDA": 46.2}, "reversed_state's_energy_meV_per_formula_unit": {"r²SCAN+rVV10": 0.0, "r²SCAN": 0.0, "PBEsol": 0.0, "LDA": 0.0}, "no_field": "The r²SCAN+rVV10 band left this route.", "r²SCAN+rVV10": {"tetragonal_minimum": "none, so the band may pass by other structures", "note": "A structure on the way lies below both polar states, so they're only metastable against it.", "anions'_mean_travel_against_the_cations_A": 0.486, "effective_charge_of_an_anion_over_that_travel_e": -1.83, "images": {"charge_switched_uC_per_cm2": [0.0, 8.2, 22.9, 43.2, 40.5, 40.1, 39.9, 39.5, 39.7, 38.7, 55.8, 70.8, 80.5], "energy_meV_per_formula_unit": [0.0, 7.7, -3.1, -16.5, 30.2, 37.8, 37.9, 37.6, 29.4, -15.3, -8.5, 9.5, 0.0], "largest_force_left_eV_per_A": 0.06}}, "top": {"r²SCAN+rVV10": {"a_b_c_A": [5.429, 5.213, 5.013], "volume_per_cation_site_A3": 35.47, "by_element": {"Zr": {"coordination": 5.6, "bond_A": 2.13, "bader_charge_e": 2.69}, "O": {"coordination": 2.8, "bond_A": 2.13, "bader_charge_e": -1.34}}, "mean_anion_shifts_from_fluorite_A": {"tetragonal_along_a": 0.357, "polar_along_c": 0.002, "antipolar_along_c": -0.002}, "mean_stress_in_the_plane_GPa": 11.0}, "gap_eV": {"r²SCAN+rVV10": 4.58, "HSE06": 5.66}}}, "with the layers changing roles": {"motion": "The spacer layers turn polar as the polar ones turn into spacers. Halfway is the Pbcn structure, or the tetragonal one where the antipolar shift vanishes.", "barrier_meV_per_formula_unit": {"r²SCAN+rVV10": 10.3, "r²SCAN": 3.6, "PBEsol": 9.1, "LDA": 20.9, "RPA@r²SCAN": 8.3}, "HSE06_along_the_band": {"about": "The r²SCAN+rVV10 top is image 16, where the start is 0. HSE06 was run on each inner image whose r²SCAN+rVV10 energy over the start is positive and exceeds 80% of HSE06's at that top, and its highest counts as its top. Its own path wasn't relaxed.", "energy_by_image_meV_per_formula_unit": {"1": -0.8, "2": -1.2, "3": -4.6, "4": -14.4, "15": -14.2, "16": -4.5, "17": -1.0, "18": -1.2}}, "polarisation_uC_per_cm2": {"r²SCAN+rVV10": 40.2, "r²SCAN": 36.8, "PBEsol": 41.4, "LDA": 46.2}, "steepest_slope_as_a_field_there_and_back_MV_per_cm": {"r²SCAN+rVV10": [28.9, 28.2], "r²SCAN": [34.2, 30.5], "PBEsol": [34.2, 31.1], "LDA": [35.9, 32.5]}, "reversed_state's_energy_meV_per_formula_unit": {"r²SCAN+rVV10": 0.0, "r²SCAN": 0.0, "PBEsol": 0.0, "LDA": 0.0}, "antipolar_shift_near_halfway_A": {"r²SCAN+rVV10": 0.26, "r²SCAN": 0.25, "PBEsol": 0.25, "LDA": 0.24}, "r²SCAN+rVV10": {"note": "A structure on the way lies below both polar states, so they're only metastable against it.", "anions'_mean_travel_against_the_cations_A": 0.486, "effective_charge_of_an_anion_over_that_travel_e": -1.83, "images": {"charge_switched_uC_per_cm2": [0.0, 3.5, 8.6, 13.6, 18.9, 24.1, 28.8, 33.3, 36.4, 38.3, 42.0, 43.5, 47.3, 51.6, 56.4, 61.6, 66.8, 72.0, 76.5, 80.5], "energy_meV_per_formula_unit": [0.0, 2.9, 8.2, 10.3, 5.6, -7.2, -26.9, -50.0, -67.9, -80.3, -82.5, -71.4, -49.8, -26.6, -7.0, 5.8, 10.3, 8.1, 2.9, 0.0], "largest_force_left_eV_per_A": 0.08}}, "top": {"r²SCAN+rVV10": {"a_b_c_A": [5.429, 5.213, 5.045], "angles_deg": [90.0, 92.9, 90.0], "volume_per_cation_site_A3": 35.65, "by_element": {"Zr": {"coordination": 6.1, "bond_A": 2.133, "bader_charge_e": 2.69}, "O": {"coordination": 3.1, "bond_A": 2.135, "bader_charge_e": -1.35}}, "mean_anion_shifts_from_fluorite_A": {"tetragonal_along_a": 0.414, "polar_along_c": -0.164, "antipolar_along_c": 0.233}, "mean_stress_in_the_plane_GPa": 7.7}, "gap_eV": {"r²SCAN+rVV10": 4.5, "HSE06": 5.62}}}, "across the cation planes": {"motion": "The threefold oxygens go on through a plane of cations, by the Pbcm structure. That moves charge the opposite way to the other two routes.", "barrier_meV_per_formula_unit": {"r²SCAN+rVV10": 143.6, "r²SCAN": 168.4, "PBEsol": 145.4, "LDA": 124.8, "HSE06": 193.3, "RPA@r²SCAN": 149.8}, "polarisation_uC_per_cm2": {"r²SCAN+rVV10": 73.0, "r²SCAN": 75.9, "PBEsol": 72.3, "LDA": 69.3}, "steepest_slope_as_a_field_there_and_back_MV_per_cm": {"r²SCAN+rVV10": [13.3, 13.3], "r²SCAN": [14.7, 14.8], "PBEsol": [13.9, 13.8], "LDA": [12.7, 12.7]}, "reversed_state's_energy_meV_per_formula_unit": {"r²SCAN+rVV10": 0.0, "r²SCAN": 0.0, "PBEsol": 0.0, "LDA": 0.0}, "r²SCAN+rVV10": {"anions'_mean_travel_against_the_cations_A": 0.764, "effective_charge_of_an_anion_over_that_travel_e": -2.11, "images": {"charge_switched_uC_per_cm2": [0.0, 9.4, 20.8, 34.6, 53.1, 73.0, 92.8, 111.2, 125.2, 136.6, 146.0], "energy_meV_per_formula_unit": [0.0, 9.2, 36.9, 77.4, 123.6, 143.6, 123.8, 78.1, 37.2, 9.3, 0.0], "largest_force_left_eV_per_A": 0.04}}, "top": {"r²SCAN+rVV10": {"a_b_c_A": [5.429, 5.213, 4.8], "volume_per_cation_site_A3": 33.96, "by_element": {"Zr": {"coordination": 6.5, "bond_A": 2.175, "bader_charge_e": 2.68}, "O": {"coordination": 3.2, "bond_A": 2.166, "bader_charge_e": -1.34}}, "mean_anion_shifts_from_fluorite_A": {"tetragonal_along_a": 0.375, "polar_along_c": 0.6, "antipolar_along_c": 0.6}, "mean_stress_in_the_plane_GPa": 13.8}, "gap_eV": {"r²SCAN+rVV10": 3.69, "HSE06": 4.81}}}}, "easiest_uniform_route": {"r²SCAN+rVV10": "with the layers changing roles", "r²SCAN": "with the layers changing roles", "PBEsol": "with the layers changing roles", "LDA": "with the layers changing roles", "RPA@r²SCAN": "with the layers changing roles"}, "lowest_free_path_found": {"search": "PET-MAD relaxed 14 paths, towards 3 reversed states. The one that was kept, by its r²SCAN+rVV10 top, began as the route with the layers changing roles, taken as a moving front. It has 2 high summits in PET-MAD, of which r²SCAN+rVV10 refined 1.", "barrier_meV_per_formula_unit": {"r²SCAN+rVV10": 10.0, "r²SCAN": 3.2, "PBEsol": 8.7, "LDA": 20.8}, "note": "Its rows of oxygen are in step at its top, as at a saddle of uniform reversal, though a single atom can lead the motion there.", "PET-MAD": {"deepest_well_on_the_way_under_both_polar_states_meV_per_formula_unit": 99}, "r²SCAN+rVV10": {"barrier_eV_per_cell": 0.32, "rows_of_oxygen_at_the_top": {"under a fifth of the way": 16, "on their way": 0, "over four fifths of the way": 0}}, "top": {"r²SCAN+rVV10": {"a_b_c_A": [5.429, 5.213, 5.045], "angles_deg": [90.0, 92.9, 90.0], "volume_per_cation_site_A3": 35.64, "by_element": {"Zr": {"coordination": 6.1, "bond_A": 2.134, "bader_charge_e": 2.69}, "O": {"coordination": 3.1, "bond_A": 2.136, "bader_charge_e": -1.35}}, "mean_anion_shifts_from_fluorite_A": {"tetragonal_along_a": 0.415, "polar_along_c": 0.17, "antipolar_along_c": 0.237}, "mean_stress_in_the_plane_GPa": 7.7}, "gap_eV": {"r²SCAN+rVV10": 4.49, "HSE06": 5.61}}}, "changes": {"from": "ZrO2, as a (001) film at 0% biaxial strain", "the barrier to uniform reversal with the layers changing roles, in meV per formula unit": "Not compared, as the two cases' bands pass by different structures halfway.", "the barrier to uniform reversal across the cation planes, in meV per formula unit": {"r²SCAN+rVV10": 12.0, "r²SCAN": 22.9, "PBEsol": 8.2, "LDA": -8.2, "HSE06": 26.5, "RPA@r²SCAN": 3.4, "methods_agree_on_the_sign": "no"}, "the barrier on the lowest free path found, in meV per formula unit": {"r²SCAN+rVV10": -23.6, "r²SCAN": -31.4, "PBEsol": -22.0, "LDA": -12.1, "methods_agree_on_the_sign": "yes", "note": "The two paths lead to different reversed states, by different routes, which the methods can rank differently. The two paths differ in kind, as only one has its rows in step at its top."}, "the polarisation that reverses by the tetragonal structure, in μC/cm²": {"r²SCAN+rVV10": -13.5, "r²SCAN": -14.9, "PBEsol": -13.1, "LDA": -10.2, "methods_agree_on_the_sign": "yes"}, "the polarisation that reverses across the cation planes, in μC/cm²": {"r²SCAN+rVV10": 6.6, "r²SCAN": 8.1, "PBEsol": 6.1, "LDA": 3.2, "methods_agree_on_the_sign": "yes"}}, "r²SCAN+rVV10_structure_at_the_top_with_the_layers_changing_roles": {"cell_A": [[10.858, 0.0, 0.0], [0.0, 10.425, 0.0], [-0.516, -0.003, 10.077]], "fractional_positions": {"Zr": "0.0152 0.0031 0.0233; 0.0152 0.0031 0.5233; 0.9848 0.2618 0.2808; 0.9848 0.2618 0.7808; 0.0152 0.5031 0.0233; 0.0152 0.5031 0.5233; 0.9848 0.7618 0.2808; 0.9848 0.7618 0.7808; 0.2348 0.9882 0.2808; 0.2348 0.9882 0.7808; 0.2652 0.2469 0.0232; 0.2652 0.2469 0.5232; 0.2348 0.4882 0.2808; 0.2348 0.4882 0.7808; 0.2652 0.7469 0.0232; 0.2652 0.7469 0.5232; 0.5152 0.0031 0.0233; 0.5152 0.0031 0.5233; 0.4848 0.2618 0.2808; 0.4848 0.2618 0.7808; 0.5152 0.5031 0.0233; 0.5152 0.5031 0.5233; 0.4848 0.7618 0.2808; 0.4848 0.7618 0.7808; 0.7348 0.9882 0.2808; 0.7348 0.9882 0.7808; 0.7652 0.2469 0.0232; 0.7652 0.2469 0.5232; 0.7348 0.4882 0.2808; 0.7348 0.4882 0.7808; 0.7652 0.7469 0.0232; 0.7652 0.7469 0.5232", "O": "0.1832 0.0986 0.1126; 0.0809 0.1039 0.3627; 0.1832 0.0986 0.6126; 0.0809 0.1039 0.8627; 0.0928 0.3741 0.1598; 0.1431 0.3623 0.4079; 0.0928 0.3741 0.6598; 0.1431 0.3623 0.9079; 0.1832 0.5986 0.1126; 0.0809 0.6039 0.3627; 0.1832 0.5986 0.6126; 0.0809 0.6039 0.8627; 0.0928 0.8741 0.1598; 0.1431 0.8623 0.4079; 0.0928 0.8741 0.6598; 0.1431 0.8623 0.9079; 0.4331 0.1514 0.1125; 0.3310 0.1461 0.3627; 0.4331 0.1514 0.6125; 0.3309 0.1461 0.8627; 0.3428 0.3759 0.1599; 0.3931 0.3877 0.4080; 0.3428 0.3759 0.6599; 0.3931 0.3877 0.9080; 0.4331 0.6514 0.1125; 0.3310 0.6461 0.3627; 0.4331 0.6514 0.6125; 0.3309 0.6461 0.8627; 0.3428 0.8759 0.1599; 0.3931 0.8877 0.4080; 0.3428 0.8759 0.6599; 0.3931 0.8877 0.9080; 0.6832 0.0986 0.1126; 0.5809 0.1039 0.3627; 0.6832 0.0986 0.6126; 0.5809 0.1039 0.8627; 0.5928 0.3741 0.1598; 0.6431 0.3623 0.4079; 0.5928 0.3741 0.6598; 0.6431 0.3623 0.9079; 0.6832 0.5986 0.1126; 0.5809 0.6039 0.3627; 0.6832 0.5986 0.6126; 0.5809 0.6039 0.8627; 0.5928 0.8741 0.1598; 0.6431 0.8623 0.4079; 0.5928 0.8741 0.6598; 0.6431 0.8623 0.9079; 0.9331 0.1514 0.1125; 0.8309 0.1461 0.3627; 0.9331 0.1514 0.6125; 0.8309 0.1461 0.8627; 0.8428 0.3759 0.1599; 0.8931 0.3877 0.4080; 0.8428 0.3759 0.6599; 0.8931 0.3877 0.9080; 0.9331 0.6514 0.1125; 0.8309 0.6461 0.3627; 0.9331 0.6514 0.6125; 0.8309 0.6461 0.8627; 0.8428 0.8759 0.1599; 0.8931 0.8877 0.4080; 0.8428 0.8759 0.6599; 0.8931 0.8877 0.9080"}}, "notes_on_the_results": {"doubts": ["In r²SCAN+rVV10 the band by the tetragonal structure falls into another phase, and has its top between two forms of that, so its top (37.9 meV per formula unit) isn't counted as this route's barrier, and nor are the other methods'.", "In r²SCAN+rVV10 the band with the layers changing roles passes through a structure 82 meV per formula unit below both polar states. The barrier that is given counts from the start, and the climb out of that structure is larger.", "On the route with the layers changing roles none of HSE06's inner points lies above the start, so it's given no barrier.", "In PET-MAD the free path passes through a structure 99 meV per formula unit below both polar states. The barrier that is given counts from the start, and the climb out of that structure is larger.", "The structure found as the free path's top lies no higher than an end of its path in HSE06 (-4.7 meV per formula unit), so it's no top there, and isn't given as a barrier."]}, "run_times": ["tighter r²SCAN+rVV10 relaxations of the phases in our DFT code, 5 runs (96 atoms): 43 to 196 s each on 8 vCPUs (AMD EPYC, Intel Xeon).", "one route's r²SCAN+rVV10 relaxations and elastic bands in our DFT code, with starts and steps from PET-MAD, 3 runs (96 atoms): 552 to 1,740 s each on 4 vCPUs (AMD EPYC).", "a search for paths with PET-MAD, and its r²SCAN+rVV10 saddles in our DFT code (96 atoms): 848 s on 8 vCPUs (AMD EPYC).", "a search for paths with PET-MAD, and its r²SCAN+rVV10 saddles in our DFT code (96 atoms): 1,280 s on 16 vCPUs (AMD EPYC).", "r²SCAN+rVV10 single points in our DFT code, with a search for lower electronic states and Bader charges (96 atoms): 455 s on 16 vCPUs (AMD EPYC).", "the phases, bands and saddle relaxed again in r²SCAN, in our DFT code, with steps from PET-MAD (96 atoms): 1,244 s on 8 vCPUs (AMD EPYC).", "tighter r²SCAN relaxations of the phases in our DFT code (96 atoms): 234 s on 8 vCPUs (Intel Xeon).", "r²SCAN single points in our DFT code, with a search for lower electronic states (96 atoms): 207 s on 16 vCPUs (AMD EPYC).", "the phases, bands and saddle relaxed again in PBEsol, in our DFT code, with steps from PET-MAD (96 atoms): 690 s on 8 vCPUs (AMD EPYC).", "tighter PBEsol relaxations of the phases in our DFT code (96 atoms): 296 s on 8 vCPUs (Intel Xeon).", "PBEsol single points in our DFT code, with a search for lower electronic states (96 atoms): 71 s on 16 vCPUs (AMD EPYC).", "the phases, bands and saddle relaxed again in LDA, in our DFT code, with steps from PET-MAD (96 atoms): 2,612 s on 8 vCPUs (AMD EPYC).", "tighter LDA relaxations of the phases in our DFT code (96 atoms): 205 s on 8 vCPUs (AMD EPYC).", "LDA single points in our DFT code, with a search for lower electronic states (96 atoms): 49 s on 16 vCPUs (AMD EPYC).", "HSE06 single points in our DFT code, with a search for lower electronic states (96 atoms): 65 s on one H200.", "single point with r²SCAN, then the RPA, in our DFT code, 5 runs (12 atoms): 14 to 24 s each on one H200.", "single point with r²SCAN, then the RPA, in our DFT code (12 atoms): 14 s on one H100.", "r²SCAN+rVV10 single points in our DFT code, with a search for lower electronic states and Berry phases (96 atoms): 789 s on 16 vCPUs (AMD EPYC).", "r²SCAN single points in our DFT code, with a search for lower electronic states and Berry phases (96 atoms): 721 s on 16 vCPUs (AMD EPYC).", "PBEsol single points in our DFT code, with a search for lower electronic states and Berry phases (96 atoms): 221 s on 16 vCPUs (AMD EPYC).", "LDA single points in our DFT code, with a search for lower electronic states and Berry phases (96 atoms): 293 s on 16 vCPUs (AMD EPYC).", "HSE06 single points in our DFT code, with a search for lower electronic states (96 atoms): 51 s on one H100."]}